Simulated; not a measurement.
{"formula": "Mg6Ir3Zn", "space_group": "C2/m", "property": "optical response and colour of a metal", "method": {"name": "r²SCAN", "program": "dft", "known_error": "In our tests on 21 metals, its reflectance near 633 nm missed the measured one by 4 percentage points in the median, but by 19 to 28 in copper, TiN and AuAl₂, and in an earlier test by 38 in VN."}, "notes": ["The spectrum is that of independent particles, without local fields or spin–orbit coupling. The free electrons' damping isn't calculated, but taken as 0.1 eV. The transitions between bands are smeared by 0.1 eV, and their lifetimes, which would smooth peaks and dips, are left out.", "A reflectance is a flat surface's at normal incidence, and the colour is that of its mirror reflection in daylight. They and ε are means over polarisations. The film is free-standing and has that mean ε, and the sunlight is AM1.5G. The sphere is far smaller than the wavelength, and a value for a range is a mean over photon energy.", "The lowest plasmon is taken as the first energy at which ε₁ rises through zero with an ε₂ under 2, or under 5 if that zero is sharp. The strongest peak of energy loss can lie far higher. Over 8 eV ε₁ often grazes zero, so the plasmon can be many eV wide, and another zero could have counted. Its energy hasn't been tested against measurement."], "structure": {"cell": {"a": 10.099, "b": 4.461, "c": 8.659, "beta": 116.18}, "sites": [["Mg", "4i", 0.0447, 0, 0.7184], ["Mg", "4i", 0.2904, 0, 0.6165], ["Mg", "4i", 0.3512, 0, 0.004], ["Ir", "2a", 0, 0, 0], ["Ir", "4i", 0.2518, 0, 0.2497], ["Zn", "2d", 0, 0.5, 0.5]], "relaxed_in": "r²SCAN", "starting_structure": "a calculated one from the Alexandria database"}, "values": {"unscreened_plasma_energy_of_free_electrons_eV": 3.35, "least_unscreened_plasma_energy_over_polarisations_eV": 2.36, "polarisation_of_plasmon_and_onset": "in the direction in which the crystal conducts best", "lowest_plasmon_eV": 14.09, "interband_onset_eV": null, "reflectance_percent": {"450 nm": 47, "550 nm": 49, "633 nm": 51, "650 nm": 51}, "permittivity_at_633_nm": {"ε1": 0.12, "ε2": 15}, "interband_ε2": {"0.5 eV": 48, "0.75 eV": 32, "1 eV": 29, "1.25 eV": 25, "1.5 eV": 25, "2 eV": 15, "3 eV": 12, "5 eV": 7.1}, "colour_CIELAB": {"L*": 76, "a*": 0, "b*": 2, "C*": 2}, "sunlight_absorbed_by_an_opaque_piece_percent": 45, "daylight_through_a_10_nm_film_percent": 29, "width_of_hyperbolic_range_eV": 0.0, "absorption_of_a_small_sphere_in_water_um2_per_um3": {"400 to 700 nm": 17, "700 to 1350 nm": 5.8}, "mean_interband_ε2_from_800_to_2500_nm": 30}, "ground_state": {"method": "r²SCAN", "program": "dft", "energy_above_hull_meV_per_atom": 84, "magnetic_order": "none"}, "notes_on_the_results": {"notes": ["The free electrons' plasma energy is 3.35 eV (4.1 at 45° from a, 3.3 along b and 2.4 at 19° from c). The plasmon is given for light polarised in the direction in which the crystal conducts best. With the transitions between bands, the lowest plasmon lies at 14.09 eV, where that polarisation's ε₁ rises through zero and ε₂, with the free electrons' part, is 0.71.", "For light polarised in the direction in which the crystal conducts best, the ε₂ of the transitions between bands is already over 1 at 0.3 eV, the lowest energy that is looked at, so no onset is given. A clear window, in which it stays under 1 just above the plasmon, is looked for only where the plasmon lies under 5 eV.", "At 633 nm, by axis, ε is −8.8 + 15i at 45° from c, 2.9 + 15i at 19° from a and 6.2 + 15i along b. Depending on the polarisation, the reflectance runs from 44 to 63%, a contrast of 19 points.", "The absorption of a small sphere of it in water has no strong, clear peak between 0.5 and 5 eV, but rises to 75 μm² per μm³ by 5 eV. The sphere's plasmon needs ε₁ near −3.5 and a small ε₂.", "From 0.50 eV to 4.10 eV, ε₁ is negative for one polarisation and positive for another. But to count as hyperbolic it has to be larger in size than ε₂ in both, and no such range is 0.05 eV wide. Within that stretch it comes nearest at 0.75 eV, where ε is −15 + 24i along b and 16 + 26i at 20° from c."]}, "run_times": {"this_property": ["r²SCAN single point with independent-particle optics (10 atoms, 400 k-points, 200-point k-mesh for the optics, 130 bands, k·p interpolation between the k-points): 43 s on 16 vCPUs (AMD EPYC)."]}}